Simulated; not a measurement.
{"formula": "SrPdP2O7", "space_group": "Imma", "property": "elastic stiffness", "method": {"name": "r²SCAN, from the stresses under strains of about 1% with the atoms relaxed, at 0 K", "program": "dft", "known_error": "In our tests of r²SCAN on semiconductors and insulators without moments, the bulk modulus was typically 6% from the measured one (167 crystals), and the shear modulus 4%, mostly too high (57)."}, "notes": ["The constants are the independent ones, in Voigt's notation, with x along a and y in the plane of a and b.", "The first three moduli are a polycrystal's, as Hill's means of Reuss's and Voigt's bounds, and they give the sound speeds and the Debye temperature. The hydrostatic bulk modulus is a single crystal's, in the limit of zero pressure. The minimum conductivity is Cahill's estimate of what vibrations alone would carry in the same solid fully disordered, at high temperature, and isn't the crystal's.", "An elastically stable crystal can still have unstable vibrations."], "caution": "The crystal's structure or ground state is in some doubt; see the notes after the results.", "values": {"bulk_modulus_GPa": 70.0, "shear_modulus_GPa": 31.5, "young_modulus_GPa": 82.2, "poisson_ratio": 0.3, "elastically_stable": true, "elastic_constants_GPa": {"C11": 77.8, "C12": 49.5, "C13": 38.2, "C22": 130, "C23": 56.5, "C33": 173, "C44": 46.1, "C55": 26.3, "C66": 19.2}, "density_g_per_cm3": 4.09, "hydrostatic_bulk_modulus_GPa": 65.6, "bulk_modulus_bounds_GPa": [65.6, 74.4], "shear_modulus_bounds_GPa": [28.9, 34.1], "universal_anisotropy_index": 1.0, "bulk_over_shear_modulus": 2.22, "young_moduli_along_x_y_z_GPa": [57.1, 91.6, 144], "linear_compressibilities_along_x_y_z_per_TPa": [9.73, 2.81, 2.71], "longitudinal_sound_speed_km_per_s": 5.23, "transverse_sound_speed_km_per_s": 2.78, "mean_sound_speed_km_per_s": 3.1, "debye_temperature_K": 387, "minimum_lattice_thermal_conductivity_W_per_m_K": 1.1}, "structure": {"cell": {"a": 5.973, "b": 13.434, "c": 7.449}, "sites": [["Sr", "4a", 0, 0, 0], ["Pd", "4c", 0.25, 0.25, 0.25], ["P", "8h", 0, 0.1437, 0.553], ["O", "4e", 0, 0.25, 0.6533], ["O", "8h", 0, 0.0629, 0.6891], ["O", "16j", 0.2147, 0.1416, 0.4372]], "relaxed_in": "r²SCAN", "starting_structure": "a calculated one from the Alexandria database"}, "ground_state": {"method": "r²SCAN", "program": "dft", "energy_above_hull_meV_per_atom": 0, "magnetic_order": "none"}, "notes_on_the_results": {"notes": ["The remaining notes are on the crystal's structure and ground state.", "In our tests on compounds of Rh, Ir, Pd, Pt or Au with oxygen or a halogen, so narrow a gap in r²SCAN was typically 45 to 65% narrower than HSE06's, which may itself be too wide."]}, "run_times": {"this_property": ["r²SCAN relaxation in a fixed cell for the elastic constants, 7 runs (22 atoms, 160 k-points): from 13 s (2 steps) to 42 s (6 steps) on 16 vCPUs (AMD EPYC), summing to 3.8 min.", "r²SCAN single point for the elastic constants (22 atoms, 160 k-points): 9 s on 16 vCPUs (AMD EPYC).", "Together these used 63 vCPU-minutes."]}}